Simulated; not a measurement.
{"fragment": "Al(C2H5)Cl2", "formula": "AlC2H5Cl2", "face": "Al₃Sc(111)", "about": "Part of a network of reactions for the thermal atomic layer deposition of Al3Sc on itself. The slab was cut from the crystal at rev-vdW-DF2's lattice (a = 4.094 Å), and is 7.3 Å thick, with its lowest 50% of atoms held and Al and Sc outermost. In rev-vdW-DF2 it had the lowest surface energy of 9 endings of 5 low-index faces that aren't polar, each in its smallest cell, at chemical potentials midway between those of the film's equilibria with its two neighbouring solids. In rev-vdW-DF2's tests of this slab with Cl, CO and an adatom, a finer k-mesh than the energies' moved an energy of adsorption by up to 0.03 eV (2.3%), a wider cell (where the site was the same) by 0.04 eV (2.8%), and more held layers by 0.11 eV (7.6%), where the percentages are of those energies' mean size.", "method": "Plane-wave PAW DFT. rev-vdW-DF2 made the structures and vibrations, from starts that learned potentials proposed, and r²SCAN+rVV10, optB88-vdW and RPBE are single points on those structures. optB88-vdW is close kin to rev-vdW-DF2, so their agreement shows little, and RPBE has no dispersion, so it binds large fragments too weakly. A star marks what is adsorbed. Each fragment is alone in its cell on a clean face, where a film that grows is crowded and rough. Energies are electronic, with no zero-point energy unless they say so. The slab is Al48Sc16, with its lowest 32 atoms held, in a cell of 1.16 nm² by 25 Å, with a dipole correction. Its k-mesh is 2×2 shifted for structures and 3×3 shifted for energies, which are extrapolated from a Gaussian smearing of 0.2 eV. Each energy had a search for lower electronic states. rev-vdW-DF2's also tested for a magnet, and the other methods have spin only where it found one. Free molecules and solids were relaxed in rev-vdW-DF2 too, in cells and meshes of their own, and each method has one cutoff for them and the slab. Atoms count as bonded within 1.22 times the sum of their covalent radii plus 0.1 Å, and hollows of different stacking aren't told apart. Wavenumbers are with the slab held still, so by the reduced mass the stretch of a bond to one of its atoms is too low, by up to about half where that atom is much the lighter.", "search": "The learned potential PET-MAD relaxed 112 starts, which were made by docking it at random sites. It then tried 96 changes to the lowest. Another learned potential relaxed 144 more starts. DFT relaxed 5 of the proposed structures.", "known_errors": ["Against 9 binding energies of H, O and small molecules on Ru, Rh and Ir, derived from measurements, the mean absolute error was 0.33 eV (29% of the mean size) in rev-vdW-DF2, 0.49 (43%) in r²SCAN+rVV10, 0.33 (29%) in optB88-vdW and 0.29 (25%) in RPBE. In rev-vdW-DF2, all of them were too strong. RPBE's error is mostly that of NH₃ and two alkanes, which it binds too weakly or not at all. In rev-vdW-DF2, 7 differences between them of over 0.2 eV (0.61 on average) were 25% off, and 100% had the right sign. So rev-vdW-DF2 missed our pass mark (0.2 eV and 25%, with differences under 50% off and 85% right in sign). Trends between faces are barely tested. No measured case had a halogen, a precursor or a large ligand, or was on Mo or a compound.", "In all 26 whole reactions that were checked against tabulated enthalpies (of metal halides, carbonyls and RuO₄), all four methods put the way from the gaseous precursor to the film too far uphill, by a mean 1.6 to 1.9 eV a molecule (47% to 57% of the mean size). Their spread doesn't show this error, and how it's shared among the steps is unknown.", "A random 75 early fragments were searched again, about three times as hard and from another seed. In rev-vdW-DF2 that found a state over 0.1 eV lower (3% of a mean formation energy) in 6 of them, by at most 0.8 eV. The larger ones among them had had about 50 to 65 starts on PET-MAD, where later ones have 112."], "first_starts_that_became_something_else_on_PET-MAD": {"AlCl2* + C2H5*": 1, "Al(C2H5)* + 2 Cl*": 1, "Al(C2H5)Cl* + Cl*": 1}, "adsorption_energy_eV": {"reaction": "Al(C2H5)Cl2(g) → Al(C2H5)Cl2*", "rev-vdW-DF2": -1.81, "r²SCAN+rVV10": -1.86, "optB88-vdW": -1.86, "RPBE": -0.73, "range": "1.13 eV, 72% of their mean size (0.05 eV without RPBE)", "signs": "agree"}, "formation_energy_eV": {"reaction": "Al(solid) + 2 CH4(g) + 2 HCl(g) → Al(C2H5)Cl2* + 2.5 H2(g)", "rev-vdW-DF2": -2.56, "r²SCAN+rVV10": -2.53, "optB88-vdW": -2.86, "RPBE": -1.22, "range": "1.64 eV, 72% of their mean size (0.33 eV without RPBE)", "signs": "agree"}, "desorption": {"about": "Whole, by detailed balance with an ideal gas, assuming that every collision sticks with no barrier, on 15 sites a nm². It may react sooner. The adsorbate's atoms vibrate harmonically on a rigid slab, with imaginary modes and those under 50 cm⁻¹ raised to that, which understates the entropy of what is loosely bound.", "°C": [200, 300, 400], "rev-vdW-DF2_zero_point_change_on_adsorbing_eV": -0.01, "free_energy_of_adsorption_at_10_Pa_eV": {"rev-vdW-DF2": [-0.49, -0.22, 0.04], "r²SCAN+rVV10": [-0.54, -0.28, -0.02], "optB88-vdW": [-0.54, -0.27, -0.01], "RPBE": [0.59, 0.86, 1.12]}, "log10_rate_constant_per_s": {"rev-vdW-DF2": [-1.4, 1.8, 4.1], "r²SCAN+rVV10": [-1.9, 1.4, 3.7], "optB88-vdW": [-1.9, 1.4, 3.7], "RPBE": [10.2, 11.4, 12.2], "range": [12.1, 10.0, 8.5], "range_without_RPBE": [0.5, 0.4, 0.4]}}, "in_rev-vdW-DF2": {"bonded": "Al to 2 Al and 1 Sc; Cl to 1 Al and 1 Sc; Cl to 1 Sc", "bonds_to_the_slab_Å": {"Al1–Al(s)": [2.62, 3.01], "Al1–Sc(s)": [3.16], "Cl9–Sc(s)": [2.81], "Cl9–Al(s)": [2.82], "Cl10–Sc(s)": [2.66]}, "own_bonds_Å": {"Al1–C2": 1.98, "C2–C5": 1.53, "Al1–Cl9": 2.4, "Al1–Cl10": 2.26}, "bader_charge_e": -0.88, "bader_charges_e": {"Al1": 1.48, "C2": -0.64, "C5": 0.03, "Cl9": -0.83, "Cl10": -0.83}, "work_function_eV": {"clean": 4.43, "with_it": 4.47}, "d_band_centre_of_the_bonded_atoms_when_clean_eV": 1.95, "largest_move_of_a_slab_atom_Å": 0.25, "wavenumbers_cm-1": "53 57 59 71 84 91 99 135 152 206 229 256 261 369 579 604 898 927 986 1153 1212 1337 1389 1422 1442 2833 2920 2942 2963 2982", "poses_and_their_eV_above_it_on_the_structures_mesh": [["Al to 2 Al and 1 Sc; Cl to 1 Al and 1 Sc; Cl to 1 Sc", 0.0], ["Al to 2 Al and 1 Sc; Cl to 1 Sc (×2)", 0.01], ["Al to 2 Al and 1 Sc; Cl to 1 Al; Cl to 1 Sc", 0.11], ["Al to 2 Al and 1 Sc; Cl to 1 Sc (×2)", 0.13]], "structure_Å": "Al1 0.00 0.00 2.19; C2 -1.20 -0.60 3.64; H3 -0.97 0.01 4.54; H4 -0.90 -1.63 3.89; C5 -2.70 -0.53 3.33; H6 -2.95 -1.19 2.47; H7 -3.02 0.49 3.06; H8 -3.32 -0.86 4.17; Cl9 -0.29 2.38 2.21; Cl10 2.14 -0.55 2.67; Sc(s) 2.13 -0.92 0.04; Al(s) -0.78 -0.96 -0.13; Al(s) 0.82 1.57 -0.24; Sc(s) -0.74 4.00 -0.05"}, "run_times": ["a search for a fragment's poses with the learned potential PET-MAD (74 atoms): 742 s on 16 vCPUs (Intel Xeon).", "relaxations with a learned potential, and not DFT (74 atoms): 26 s on one shared H100.", "rev-vdW-DF2 relaxation of a slab, 6 runs (64 to 74 atoms): 17 to 865 s each on 16 vCPUs (AMD EPYC, Intel Xeon).", "rev-vdW-DF2 single point on a slab, with a search for lower electronic states, 3 runs (64 to 74 atoms): 14 to 139 s each on 16 vCPUs (AMD EPYC).", "r²SCAN+rVV10 single point on a slab, with a search for lower electronic states, 2 runs (64 to 74 atoms): 59 to 97 s each on 16 vCPUs (AMD EPYC).", "optB88-vdW single point on a slab, with a search for lower electronic states, 2 runs (64 to 74 atoms): 23 to 43 s each on 16 vCPUs (AMD EPYC).", "RPBE single point on a slab, with a search for lower electronic states, 2 runs (64 to 74 atoms): 12 to 22 s each on 16 vCPUs (AMD EPYC).", "rev-vdW-DF2 force constants of an adsorbate by finite differences in the DFT code, 2 runs (74 atoms): 360 to 417 s each on 16 vCPUs (AMD EPYC)."]}